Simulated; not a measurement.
{"property": "adsorption energy", "adsorbate": "H2O", "adsorbate_name": "water", "adsorbate_formula": "H2O", "surface": "bare α-Al₂O₃(1-102)", "series": ["Adsorption of the hydrides of C, N, O and F on bare α-Al₂O₃(1-102), changing the element", "Adsorption of water and the alcohols, ROH, on bare α-Al₂O₃(1-102), changing the group R", "Adsorption of OHx on bare α-Al₂O₃(1-102), changing the number of H", "Adsorption of oxidants on bare α-Al₂O₃(1-102), changing the oxidant", "Adsorption of H2O on bare Al₂O₃, changing its form and face", "Adsorption of H2O on α-Al₂O₃(1-102), changing how the surface is ended"], "definition": "The energy of the slab with one adsorbate, less those of the relaxed clean slab and the free adsorbate, so that a negative one means binding. It has no zero-point, thermal or spin–orbit term.", "method": "Plane-wave PAW DFT, with a dipole correction and Gaussian smearing of 0.01 eV, extrapolated to none. r²SCAN+rVV10 relaxed the slabs at a cutoff of 570 eV with the Γ point. rev-vdW-DF2, RPBE-D3, HSE06-D3 and ωB97M-V are self-consistent single points on those structures, at 510 eV (570 for ωB97M-V). D3 is the dftd3 library's, with zero damping for RPBE and Becke–Johnson damping for HSE06. The free adsorbate is in a box, at Γ. The DFT code's cutoffs are the middle of a smooth edge, and its single points have its search for lower electronic states. The slab's runs have no spin, and that with the adsorbate was tested for a magnetic state.", "slab": "The slab was cut from the bulk crystal, with 3 layers of five planes, of which the lowest is held. Its back is bare and relaxed. Its cell has 90 O and 60 Al, and one adsorbate on one side, which is 0.82 per nm².", "search": "The learned potential PET-MAD with D3 proposed poses from 80 starts and 24 further moves. DFT took a few steps in 3 trials, and went on to relax 1. The search was for the whole molecule, and didn't look for its reactions, whose products may lie much lower. Starts were put in contact, so a barrier may lie between the gas and a structure here.", "known_errors": "Against 25 measured energies of small molecules on bare MgO, TiO₂ and ZnO, r²SCAN+rVV10 passed our check. It missed them by 0.12 eV on average (20% of their mean), always binding too strongly, and changes between like cases by 0.08 eV (23%). The other methods' errors in the energies were 9% in rev-vdW-DF2, 17% in RPBE-D3, 24% in HSE06-D3 and 19% in ωB97M-V. In 76 adsorptions of molecules on silicon and, less often, its oxide and nitride, mostly weak ones, the mean differences from our values corrected to CCSD(T) were 8% (0.05 eV) for r²SCAN+rVV10, 10% for rev-vdW-DF2, 12% for ωB97M-V, 15% for RPBE-D3 and 17% for HSE06-D3. In 70 random cases, two searches that were at least as thorough as this one differed by over 0.05 eV in five (by up to 1.2 eV, or about 50%), and in a sixth only one of them found a minimum with the molecule whole. So a lower structure is missed in a few per cent or more. In 25 cases, 1.3 to 2 times the area moved the energy by 0.02 eV on average (1%), and 0.19 at most. In 27 cases on nine crystalline faces, a slab half as thick again moved it by 0.01 eV on average (1%) and 0.08 at most, but on rutile TiO₂(110) the thickness moved it by up to 0.3 eV (12%).", "adsorption_energy_eV": {"r²SCAN+rVV10": -1.61, "rev-vdW-DF2": -1.49, "RPBE-D3": -1.36, "HSE06-D3": -1.52, "ωB97M-V": -1.54}, "agreement": "The 5 functionals agree on the sign. They span 0.25 eV, or 16% of r²SCAN+rVV10's value.", "log10_of_the_desorption_rate_per_s": {"about": "Only an estimate, which takes the binding energy for the barrier. Its prefactor of 1e15 per second is assumed, and could be off by two or three powers of ten. Each 0.1 eV of error in the energy is about another, and r²SCAN+rVV10 mostly binds too strongly, so the true rate is probably higher, and may lie outside the range. A reaction may come first.", "150 °C": {"r²SCAN+rVV10": -4, "range_over_the_functionals": [-4, -1]}, "300 °C": {"r²SCAN+rVV10": 1, "range_over_the_functionals": [1, 3]}}, "in_r²SCAN+rVV10": {"geometry": {"about": "A bond here is a distance within 0.4 Å of the sum of two covalent radii, or 0.3 Å with H.", "binding": "Its O is bonded to 1 Al of the surface. It donates 1 hydrogen bond.", "bonds_to_the_surface": {"adsorbate O (which had bonds to 2 H) to surface Al (which had bonds to 5 O)": {"ang": [1.92], "bond_index_ICOBI": [0.4]}}, "hydrogen_bonds_ang": [{"adsorbate O–H···O": 1.54}], "height_of_its_lowest_O_over_the_outermost_O_ang": 1.34, "its_most_changed_bonds_free_and_adsorbed_ang": {"O–H": [[0.96, 1.044], [0.96, 0.962]]}, "angles_free_and_adsorbed_deg": {"at its bonded O": [[104.4], [109.4]]}, "largest_move_in_the_slab_but_for_H_ang": {"Al": 0.2}, "shortest_distance_to_its_periodic_images_ang": 9.63}, "parts_of_the_energy_eV": {"straining_the_slab": 0.42, "straining_the_adsorbate": 0.18, "joining_the_two_in_those_shapes": -2.21}, "rVV10's_term_within_the_whole_eV": -0.13, "bader_charges_e": {"net_on_the_adsorbate's_atoms": -0.06, "at_its_closest_bonds_before_and_after": {"adsorbate O (which had bonds to 2 H)": [-1.14, -1.32], "surface Al (which had bonds to 5 O)": [2.58, 2.6]}}, "dipole_of_the_free_adsorbate_debye": 1.84, "shift_of_the_vacuum_level_on_adsorption_eV": -0.34, "vibrations": {"about": "Harmonic and unscaled. The slab is fixed but for atoms bonded to the adsorbate (unless 6.5 or more times as heavy as their partner), so some modes are partly the slab's. The zero-point change is with all of it fixed. The adsorbed list has only modes with over 12% of their kinetic energy on the adsorbate. Modes against the surface are rough, and those under 100 cm⁻¹ aren't listed.", "free_per_cm": [3914, 3808, 1639], "adsorbed_per_cm": [3826, 2354, 1642, 1163, 771, 531, 502, 439, 411, 303, 245, 159], "change_of_zero_point_energy_on_adsorption_eV": 0.1}, "structure": {"about": "In Å, from the slab's nearest atom, with z along the outward normal.", "cell_ang": [[10.798, 0.0, 0.0], [0.674, 11.272, 0.0], [0.0, 0.0, 26.0]], "adsorbate": ["O 1.47 -1.65 1.29", "H 2.00 -1.21 1.96", "H 0.77 -0.97 0.91"], "nearest_atoms_of_the_slab": ["O 0.00 0.00 0.00", "Al 2.38 -2.30 -0.28", "O 2.18 -0.48 -1.04", "O 0.50 -2.53 -1.02", "Al 1.34 1.21 -0.53", "Al 0.43 -0.85 -1.80", "O 2.19 -4.11 -0.06", "Al -1.75 -0.07 -0.48", "O -1.98 -1.83 -0.06", "O 4.15 -2.22 -0.04", "Al -1.11 -3.32 -0.48", "O 4.62 0.43 -0.07", "O 0.58 1.13 -2.20", "O 0.45 2.67 -0.08", "O -1.39 -0.68 -2.19"]}}, "orbital_levels_from_the_vacuum_eV": {"about": "A thin slab's edges differ from a thick crystal's, and may be those of either face. An empty level within 1.2 eV of the vacuum is left out.", "r²SCAN+rVV10": {"clean_slab_over_the_whole_zone": {"highest_filled": -6.55, "lowest_empty": -1.76}, "free_adsorbate": {"highest_filled": -7.59}, "with_the_adsorbate_on_the_mesh": {"highest_filled": -6.21, "lowest_empty": -1.48, "shares_of_those_on_the_adsorbate": [0.0, 0.09]}}, "HSE06": {"clean_slab_over_the_whole_zone": {"highest_filled": -7.35, "lowest_empty": -1.57}, "free_adsorbate": {"highest_filled": -8.68}, "with_the_adsorbate_on_the_mesh": {"highest_filled": -7.0, "lowest_empty": -1.31, "shares_of_those_on_the_adsorbate": [0.0, 0.14]}}}, "runs_below": "They are those on the slab with its adsorbate, and any that ran out of memory. The references' had like inputs, and are left out with their warnings. The first steps were stopped after six on purpose, which the DFT code can call a failure.", "run_times": ["search for poses with the learned potential PET-MAD-S 1.6.0 and D3 (153 atoms): 1,519 s on 16 vCPUs (AMD EPYC).", "r²SCAN+rVV10 first steps from several poses in the DFT code (153 atoms): 259 s on 8 vCPUs (AMD EPYC).", "r²SCAN+rVV10 forces at displaced structures, for vibrations, in the DFT code (153 atoms): 661 s on 8 vCPUs (AMD EPYC).", "r²SCAN+rVV10 single point (153 atoms): 220 s on 8 vCPUs (AMD EPYC).", "rev-vdW-DF2 and RPBE single points (153 atoms): 38 s on 8 vCPUs (AMD EPYC).", "HSE06 single point (153 atoms): 13 s on one H200.", "ωB97M-V single point (153 atoms): 20 s on one H200."]}